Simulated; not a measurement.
{"formula": "YCuSnTeSe2", "space_group": "Cmcm", "property": "spin–orbit splittings at the band edges", "method": {"name": "r²SCAN with spin–orbit coupling", "program": "dft", "known_error": "In our tests on 11 semiconductors with no atom heavier than tellurium, r²SCAN's split-off energies were typically 5% under the measured ones (in Carrier and Wei, arXiv:cond-mat/0403409), while its gaps are usually too narrow, and its spin splittings have had only one test against measurement (Sakano et al., arXiv:1205.3005)."}, "notes": ["The bands, and so the gap, were made self-consistent with spin–orbit coupling, with no atom moved.", "The crystal has an inversion, which with time reversal keeps every level twofold, so no band's spins are split.", "Coordinates of k are in the reciprocal axes of the conventional cell.", "The remaining notes are on the crystal's structure and ground state.", "r²SCAN+rVV10 puts Cu's and Ag's filled d levels too high, so such a compound's gap is typically 0.6 to 1.1 eV too narrow, and can close."], "structure": {"cell": {"a": 4.068, "b": 13.52, "c": 11.079}, "sites": [["Y", "4a", 0, 0, 0], ["Cu", "4c", 0, 0.4684, 0.25], ["Sn", "4c", 0, 0.7841, 0.25], ["Te", "4c", 0, 0.0943, 0.25], ["Se", "8f", 0, 0.3626, 0.0706]], "relaxed_in": "r²SCAN+rVV10", "starting_structure": "a calculated one from the Open Quantum Materials Database"}, "values": {"r²SCAN_gap_without_the_coupling_eV": 0.56, "r²SCAN_gap_with_the_coupling_eV": 0.5, "valence_top_at": "zone-boundary point k = (0, 1, 0)", "conduction_bottom_at": "near k = (0.36, 1, 0)", "valence_spin_splitting_meV": 0, "valence_spin_splitting_coefficient_α_eV_Å": 0, "conduction_spin_splitting_meV": 0, "conduction_spin_splitting_coefficient_α_eV_Å": 0}, "ground_state": {"method": "r²SCAN+rVV10", "program": "dft", "energy_above_hull_meV_per_atom": 88, "magnetic_order": "none"}, "notes_on_the_results": {"notes": ["Without the coupling, neither edge is a threefold level that lies clear of the other bands, so no split-off energy is given."]}, "run_times": {"this_property": ["r²SCAN single point, 2 runs (12 atoms): 12 s (40 k-points) and 21 s (144 k-points) on 4 vCPUs (AMD EPYC).", "r²SCAN single point with band energies (12 atoms, 80 k-points, bands at 100 k-points): 16 s on 16 vCPUs (AMD EPYC).", "r²SCAN single point with band energies, 3 runs (12 atoms, 80 k-points): from 14 s (bands at 10 k-points) to 18 s (bands at 27 k-points) on 4 vCPUs (AMD EPYC), summing to 48 s.", "r²SCAN+SOC single point with band energies (12 atoms, 81 k-points, with a search for the band edges over many further k-points): 16 s on 16 vCPUs (AMD EPYC).", "Together these used 14 vCPU-minutes."]}}